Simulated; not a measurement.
{"formula": "Eu3IrO7", "space_group": "Cmcm", "property": "relaxed structure and formation energy", "method": {"name": "r²SCAN", "program": "our DFT code", "known_error": "On oxides and halides in our tests, it missed measured formation enthalpies by 0.07 eV per atom and volumes by 1% on average. Its competing phases and elements may have used any of our builds. Put on one zero, their energies agreed within 0.13 meV per atom in nine of ten, but about one magnetic run in fifty ended in another state."}, "notes": ["A learned potential took the relaxation's first steps, and DFT finished it. No distortion of lower symmetry was looked for, except any that an order of spins or orbitals brings, so the crystal may be unstable against one.", "The values with spin–orbit coupling rest on a further run, with no atom moved and the spins started along c. All the others leave it out. In our tests on six compounds, our DFT code and VASP differed by 0.01 eV per atom on average in the coupling's effect on the formation energy.", "The hull is built from a list of measured and predicted phases of these elements, in the same method. Most of those were relaxed by a learned potential and then loosely by DFT, which in a few left the potential's cell as it was.", "In our tests the cohesive energies of 22 transition metals missed by 0.4 eV per atom on average, and a compound carries its elements' errors in proportion.", "A label such as Eu1 counts that element's sites, in the structure's order.", "The formation energy is relative to distorted bcc Eu (antiferromagnetic in r²SCAN), fcc Ir and O₂ molecules.", "Our list of phases has no other structure of this formula, so none was compared.", "r²SCAN can make the volume of a compound of divalent Eu 5% too small. It also binds trivalent Eu too weakly, by about 0.6 eV for each Eu atom beyond its usual error, in our test against measurement.", "The magnetic orders were compared without spin–orbit coupling, which is strong on Ir, and can change which is lowest.", "r²SCAN can give a metal moments that are too large, or that the real one lacks, and can choose the wrong order."], "caution": "Some of these results are doubtful; see the notes after them.", "structure": {"cell": {"a": 10.791, "b": 7.303, "c": 7.442}, "sites": [["Eu", "4a", 0, 0, 0], ["Eu", "8g", 0.2259, 0.3013, 0.25], ["Ir", "4b", 0, 0.5, 0], ["O", "4c", 0, 0.4064, 0.25], ["O", "8g", 0.1316, 0.0276, 0.25], ["O", "16h", 0.1263, 0.3146, 0.5414]], "relaxed_in": "r²SCAN", "before_relaxation": {"source": "a calculated one from the Materials Project", "space_group": "Cmcm", "cell": {"a": 10.842, "b": 7.347, "c": 7.477}, "sites": [["Eu", "4a", 0, 0, 0], ["Eu", "8g", 0.2263, 0.3017, 0.25], ["Ir", "4b", 0, 0.5, 0], ["O", "4c", 0, 0.4066, 0.25], ["O", "8g", 0.1323, 0.0284, 0.25], ["O", "16h", 0.1257, 0.3162, 0.5424]]}}, "values": {"formation_energy_eV_per_atom": -2.478, "energy_above_hull_meV_per_atom": 0, "cohesive_energy_eV_per_atom": 5.53, "band_gap_eV": 0.0, "states_at_fermi_level_per_eV_per_atom": 0.59, "unenhanced_sommerfeld_coefficient_mJ_per_K2_per_mol_of_atoms": 1.38, "density_g_per_cm3": 8.61, "volume_Å3_per_atom": 13.33, "magnetic_order": "ferrimagnetic", "kind_of_order_is_decided_in_this_method": true, "net_moment_μB_per_formula_unit": 16.0, "formation_energy_with_spin_orbit_eV_per_atom": -2.507, "band_gap_with_spin_orbit_eV": 0.0, "states_at_fermi_level_with_spin_orbit_per_eV_per_atom": 0.59, "dimensions_of_bonding": 3, "is_polar": false, "nearest_neighbours_Å": {"Ir–O": 1.95, "Eu–O": 2.24}, "neighbours": {"Eu1": "8 O (4 at 2.35 and 4 at 2.69 Å) [EuO₈ cube; 2 more O at 3.50 Å]", "Eu2": "7 O at 2.24 to 2.56 Å [distorted EuO₇ pentagonal bipyramid; 2 more O at 3.38 Å]", "Ir": "6 O (4 at 1.95 and 2 at 1.98 Å) [IrO₆ octahedron, angles 85 to 95°]", "O1": "2 Ir at 1.98 Å (140° apart) and 2 Eu at 2.56 Å", "O2": "4 Eu (1 at 2.24, 1 at 2.26 and 2 at 2.35 Å)", "O3": "1 Ir at 1.95 Å and 3 Eu (1 at 2.38, 1 at 2.42 and 1 at 2.69 Å)"}, "shortest_distances_of_other_pairs_Å": {"Eu–Ir": 3.39, "Eu–Eu": 3.69, "Ir–Ir": 3.72}, "lowest_mixture_of_other_formulas": [{"formula": "Eu6IrO12", "space_group": "R-3", "share_of_atoms": 0.691, "formation_energy_eV_per_atom": -2.709, "structure_is_by_analogy": true}, {"formula": "Eu2Ir2O7", "space_group": "Fd-3m", "share_of_atoms": 0.3, "formation_energy_eV_per_atom": -2.003, "structure_is_from": "the Materials Project"}, {"formula": "O2", "space_group": "C2/m", "share_of_atoms": 0.009, "formation_energy_eV_per_atom": -0.028, "structure_is_from": "the Materials Project"}], "energy_above_that_mixture_meV_per_atom": -5}, "notes_on_the_results": {"notes": ["The states at the Fermi level are averaged over about 0.1 eV. Its bands overlap so little that this average may be what gives it most of them, so they and the Sommerfeld coefficient are only rough.", "Through its 8 O, Eu1 shares edges with 10 Eu and 2 Ir. Through its 7 O, Eu2 shares edges with 6 Eu and 2 Ir, and corners with 3 Eu and 2 Ir. Through its 6 O, Ir shares edges with 6 Eu, and corners with 4 Eu and 2 Ir (Ir–O–Ir 140°).", "The relaxed crystal is itself among the listed phases, one from the Materials Project, and the Materials Project or the COD lists a sample in its space group.", "Its Eu has a moment of about 6 μB, which marks it as trivalent, or nearly so. The real trivalent ion has no moment in its ground state, since its orbital moment, which is left out here, cancels its spin. r²SCAN also puts its one empty majority-spin 4f level at or just above the Fermi level, which closes any real gap or makes it far too narrow.", "It has no gap, as the valence and conduction bands overlap, by at least 0.08 eV. r²SCAN puts europium's filled 4f states too high, which often closes a gap, and then makes its magnetic order unreliable. In that functional the crystal's electrons nearly fill whole bands, so the real one may well be a semiconductor."]}, "run_times": {"relaxation_and_ground_state": ["The learned potential PET-OMat, first guess at the structure, which DFT may not use (22 atoms): 8 s on 4 vCPUs (Intel Xeon).", "Our DFT code, r²SCAN single point (22 atoms, 36 k-points, spin-polarised): 28 s on 4 vCPUs (AMD EPYC).", "Our DFT code, r²SCAN single point, 52 runs (spin-polarised): from 12 s (22 atoms, 90 k-points, light settings) to 55 s (44 atoms, 150 k-points) on 16 vCPUs (AMD EPYC), summing to 21 min.", "Our DFT code, r²SCAN relaxation, 3 runs (spin-polarised): from 36 s (22 atoms, 128 k-points, 6 steps) to 1.9 min (44 atoms, 72 k-points, 8 steps) on 16 vCPUs (AMD EPYC), summing to 3.3 min.", "Our DFT code, r²SCAN single point with band energies, 2 runs (22 atoms, 300 k-points, spin-polarised): 28 s (bands at 4 k-points) and 69 s (bands at 154 k-points) on 16 vCPUs (AMD EPYC).", "Our DFT code, r²SCAN single point with density of states (22 atoms, 64 k-points, 512-point k-mesh for the density of states, spin-polarised): 38 s on 16 vCPUs (AMD EPYC).", "Our DFT code, r²SCAN+SOC single point with density of states (22 atoms, 64 k-points, 512-point k-mesh for the density of states): 91 s on 16 vCPUs (AMD EPYC).", "Together these used 7.6 vCPU-hours."]}}